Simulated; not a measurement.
{"formula": "Bi2FeGaO6", "space_group": "P1", "property": "surface energy and band edges", "of": {"face": "(0 1 -1)", "terminations": ["half a plane of Bi2O2, with FeGaO4 at 1.86 Å beneath it as cut", "half a plane of Bi2O2, with FeGaO4 at 1.79 Å beneath it as cut"]}, "method": {"name": "r²SCAN+U (U = 2.5 eV on Fe) on a slab", "program": "dft"}, "notes": ["The cut leaves half of one plane on each side, and a face that ends in a whole plane can have very different values.", "The slab's two sides differ, so its energy and stress are their means, and any pair of numbers is in the order of the terminations.", "With a U, the d or f electrons at a face may have several states, and no other was sought.", "The slab is bare and stoichiometric. A learned potential (PET-OMat) chose its cut.", "The values leave out spin–orbit coupling.", "The remaining notes are on the crystal's structure and ground state.", "In our tests on oxides, the gap in r²SCAN with a U missed measured ones by 0.5 eV on average, and was about as often too wide as too narrow.", "With spin–orbit coupling a gap in r²SCAN+U is usually too narrow, so it needn't be nearer the real one than the gap without.", "r²SCAN+U can choose the wrong magnetic order, or give one to a crystal that really has none."], "caution": "Some of these results are doubtful; see the notes after them.", "structure": {"cell": {"a": 3.812, "b": 5.996, "c": 6.049, "alpha": 75.39, "beta": 87.4, "gamma": 87.63}, "sites": [["Bi", "1a", 0, 0, 0], ["Bi", "1a", -0.0485, 0.5078, 0.5097], ["Fe", "1a", 0.5426, 0.5333, 0.0449], ["Ga", "1a", 0.5436, 0.0289, 0.5475], ["O", "1a", 0.0449, 0.0831, 0.6183], ["O", "1a", 0.0405, 0.6066, 0.1032], ["O", "1a", 0.5599, 0.3389, 0.3614], ["O", "1a", 0.5432, 0.8669, 0.8722], ["O", "1a", 0.5854, 0.8196, 0.3733], ["O", "1a", 0.592, 0.3549, 0.8374]], "relaxed_in": "r²SCAN+U (U = 2.5 eV on Fe)", "starting_structure": "a calculated one from the Materials Project", "slab": {"atoms": 100, "thickness_A": 18.4, "surface_cell": {"a": 7.62, "b": 9.53, "gamma": 86.9}}}, "values": {"mean_surface_energy_J_per_m2": null, "ionisation_energy_eV": null, "electron_affinity_eV": null}, "ground_state": {"method": "r²SCAN+U", "program": "dft", "energy_above_hull_meV_per_atom": 20, "magnetic_order": "antiferromagnetic"}, "notes_on_the_results": {"notes": ["As cut, the slab has an electric field inside, from a polar cut or from charge that passes between its sides, and it wasn't relaxed. Another termination of this face needn't have one. Such a field tilts a slab's levels, and makes its energy depend on its thickness. So its figures are unreliable, and none is given as a value.", "The cut breaks 8.3 Bi–O (2.28 to 2.39 Å) and 5.5 Fe–O (1.98 to 2.01 Å) bonds per nm², besides 2.8 Bi–O (2.71 Å) contacts, for the two new faces together."], "on_the_method": {"known_error": "None applies, since it gives no value."}}, "run_times": {"this_property": ["The learned potential PET-OMat, first guess at the structure, which DFT may not use (20 atoms): 10 s on 4 vCPUs (AMD EPYC).", "The learned potential PET-OMat, screening and relaxations of candidate slabs, 6 runs (at most 96 atoms): from 1.7 min (1 face) to 6.5 min (12 faces) on 16 vCPUs (AMD EPYC), summing to 19 min.", "r²SCAN+U single point, 26 runs (spin-polarised): from 9 s (20 atoms, 36 k-points) to 20 min (60 atoms, 64 k-points, cell with vacuum) on 16 vCPUs, summing to 2.9 h.", "r²SCAN+U single point, 4 runs (spin-polarised, cell with vacuum): from 36 min (100 atoms, 48 k-points) to 90 min (120 atoms, 40 k-points) on 32 vCPUs (Intel Xeon), summing to 3.5 h.", "r²SCAN+U single point with band energies (20 atoms, 3×3×3 k-mesh, bands at 1 k-point, spin-polarised): 14 s on 16 vCPUs (Intel Xeon).", "HSE06 single point with band energies (20 atoms, 3×3×3 k-mesh, bands at 2 k-points, spin-polarised): 84 s on 16 vCPUs (Intel Xeon).", "Together these used 166 vCPU-hours.", "These runs were for 10 cuts of its faces together."]}}